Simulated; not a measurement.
{"formula": "Mg3Zn2As4", "space_group": "C2/m", "property": "relaxed structure and formation energy", "method": {"name": "r²SCAN", "program": "dft", "known_error": "On compounds other than oxides and halides in our tests, it missed measured formation enthalpies by 0.06 eV per atom and volumes by 1.6% on average. Its competing phases and elements may have used any of our builds. Put on one zero, their energies agreed within 0.13 meV per atom in nine of ten, but about one magnetic run in fifty ended in another state."}, "notes": ["A learned potential took the relaxation's first steps, and DFT finished it. No distortion of lower symmetry was looked for, except any that an order of spins or orbitals brings, so the crystal may be unstable against one.", "The hull is built from a list of measured and predicted phases of these elements, in the same method. Most of those were relaxed by a learned potential and then loosely by DFT, which in a few left the potential's cell as it was.", "The states at the Fermi level are averaged over about 0.1 eV.", "A label such as Mg1 counts that element's sites, in the structure's order.", "The formation energy is relative to hcp Mg, hcp Zn and black As (not its usual form).", "Our list of phases has no other structure of this formula, so none was compared."], "structure": {"cell": {"a": 14.617, "b": 4.031, "c": 6.828, "beta": 116.83}, "sites": [["Mg", "2a", 0, 0, 0], ["Mg", "4i", 0.1569, 0, 0.7909], ["Zn", "4i", 0.3369, 0, 0.6295], ["As", "4i", 0.2128, 0, 0.2185], ["As", "4i", 0.4825, 0, 0.301]], "relaxed_in": "r²SCAN", "before_relaxation": {"source": "a guess, made by putting other elements into another crystal's structure, and relaxing or resizing it with learned potentials", "space_group": "C2/m", "cell": {"a": 14.583, "b": 4.056, "c": 6.746, "beta": 115.95}, "sites": [["Mg", "2a", 0, 0, 0], ["Mg", "4i", 0.156, 0, 0.7929], ["Zn", "4i", 0.3383, 0, 0.6337], ["As", "4i", 0.2138, 0, 0.2207], ["As", "4i", 0.4808, 0, 0.2973]]}}, "values": {"formation_energy_eV_per_atom": -0.435, "energy_above_hull_meV_per_atom": 113, "cohesive_energy_eV_per_atom": 2.61, "band_gap_eV": 0.0, "states_at_fermi_level_per_eV_per_atom": 0.16, "unenhanced_sommerfeld_coefficient_mJ_per_K2_per_mol_of_atoms": 0.37, "density_g_per_cm3": 4.66, "volume_Å3_per_atom": 19.94, "magnetic_order": "none", "dimensions_of_bonding": 3, "is_polar": false, "nearest_neighbours_Å": {"Zn–As": 2.46, "Mg–As": 2.65}, "neighbours": {"Mg1": "6 As (2 at 2.78 and 4 at 2.97 Å) [MgAs₆ octahedron, angles 85 to 95°]", "Mg2": "5 As (1 at 2.65, 2 at 2.73 and 2 at 2.79 Å) [MgAs₅ square pyramid]", "Zn": "4 As (1 at 2.46, 2 at 2.52 and 1 at 2.56 Å) [ZnAs₄ tetrahedron, angles 105 to 114°]", "As1": "3 Zn (2 at 2.52 and 1 at 2.56 Å) and 4 Mg (1 at 2.65, 1 at 2.78 and 2 at 2.79 Å)", "As2": "1 Zn at 2.46 Å, 1 As at 2.53 Å and 4 Mg (2 at 2.73 and 2 at 2.97 Å)"}, "shortest_distances_of_other_pairs_Å": {"Zn–Zn": 3.1, "Mg–Mg": 3.2, "Mg–Zn": 3.27}, "lowest_mixture_of_other_formulas": [{"formula": "Mg3As2", "space_group": "Ia-3", "share_of_atoms": 0.417, "formation_energy_eV_per_atom": -0.794, "structure_is_from": "the Materials Project"}, {"formula": "MgZn2As2", "space_group": "P-3m1", "share_of_atoms": 0.417, "formation_energy_eV_per_atom": -0.433, "structure_is_by_analogy": true}, {"formula": "ZnAs2", "space_group": "P2_1/c", "share_of_atoms": 0.167, "formation_energy_eV_per_atom": -0.223, "structure_is_from": "the Materials Project"}], "energy_above_that_mixture_meV_per_atom": 113}, "notes_on_the_results": {"notes": ["Through its 6 As, Mg1 shares faces with 2 Mg, edges with 2 Mg and 4 Zn, and corners with 8 Mg (Mg–As–Mg 127 to 129°) and 2 Zn. Through its 5 As, Mg2 shares a face with 1 Mg, edges with 4 Mg and 1 Zn, and corners with 4 Mg (Mg–As–Mg 127 to 129°) and 9 Zn. Through its 4 As, Zn shares edges with 3 Mg and 2 Zn, and corners with 10 Mg and 2 Zn (Zn–As–Zn 106°).", "The relaxed crystal is itself among the listed phases, one built by analogy with a form of Ba₃Zn₂As₄.", "No moments survive from a start with parallel spins.", "It has no gap, as the valence and conduction bands overlap, by at least 0.59 eV."]}, "run_times": {"relaxation_and_ground_state": ["The learned potential PET-MAD, first guess at the structure, which DFT may not use (9 atoms): 14 s on 4 vCPUs (AMD EPYC).", "r²SCAN single point, 2 runs (9 atoms): 5 s (48 k-points, spin-polarised) and 9 s (200 k-points, light settings) on 4 vCPUs (AMD EPYC).", "r²SCAN single point, 2 runs (9 atoms): 9 s (200 k-points, spin-polarised, light settings) and 25 s (480 k-points) on 16 vCPUs (Intel Xeon).", "r²SCAN relaxation (9 atoms, 243 k-points, 6 steps): 16 s on 16 vCPUs (Intel Xeon).", "r²SCAN single point with band energies, 2 runs (9 atoms, 240 k-points): 19 s (bands at 372 k-points) and 29 s (bands at 1,246 k-points) on 16 vCPUs (Intel Xeon).", "r²SCAN single point with band energies, 2 runs (9 atoms, 240 k-points): 15 s (bands at 17 k-points) and 16 s (bands at 42 k-points) on 4 vCPUs (AMD EPYC).", "Together these used 30 vCPU-minutes."]}}